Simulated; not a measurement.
{"formula": "KCuPO4", "space_group": "Pbca", "property": "refractive index and optical absorption", "method": {"name": "r²SCAN by independent particles, moved to HSE06's gap, without excitons, local fields, phonons or spin–orbit coupling", "program": "dft", "known_error": "We have no test on magnets, and in our tests on 54 other crystals with direct gaps over 1.2 eV, it missed the refractive index measured below the gap by 3% on average."}, "notes": ["The onsets share the error of HSE06's gap. In our tests on nine magnetic oxides of copper, HSE06's gap was always wider than the measured one, by 1.4 eV on average.", "Coordinates of k are in the reciprocal axes of the conventional cell.", "The remaining notes are on the crystal's structure and ground state.", "r²SCAN can choose the wrong magnetic order, or give one to a crystal that really has none."], "caution": "Some of these results are doubtful; see the notes after them.", "structure": {"cell": {"a": 6.854, "b": 6.679, "c": 17.936}, "sites": [["K", "8c", 0.034, 0.0084, 0.1743], ["Cu", "8c", 0.2163, 0.7297, 0.5034], ["P", "8c", 0.0232, 0.5141, 0.8954], ["O", "8c", 0.0264, 0.1897, 0.5474], ["O", "8c", 0.0247, 0.5891, 0.8166], ["O", "8c", 0.1349, 0.6495, 0.095], ["O", "8c", 0.2273, 0.0607, 0.42]], "relaxed_in": "r²SCAN", "starting_structure": "a measured one from the Crystallography Open Database"}, "values": {"refractive_index_at_long_wavelengths": 1.64, "electronic_permittivity": 2.69, "refractive_index_at_589_nm": 1.67, "refractive_index_at_589_nm_by_polarisation": {"along a": 1.72, "along b": 1.62, "along c": 1.68}, "birefringence_at_long_wavelengths": 0.074, "birefringence_at_589_nm": 0.096, "abbe_number": 25, "onset_of_direct_absorption_at_1_per_μm_eV": 4.01, "onset_above_band_gap_eV": 0.02, "onset_of_direct_absorption_at_10_per_μm_eV": 4.08, "direct_absorption_at_589_nm_per_μm": 0, "efficiency_of_an_ideal_solar_cell_0.5_μm_thick_by_direct_absorption_percent": 0.0}, "ground_state": {"method": "r²SCAN", "program": "dft", "energy_above_hull_meV_per_atom": 0, "magnetic_order": "antiferromagnetic"}, "notes_on_the_results": {"notes": ["Every transition is moved up by 2.29 eV, which makes the least direct gap 4.00 eV, as in HSE06. That is also its band gap, to within 0.02 eV.", "The transition across r²SCAN's least direct gap, at the zone-boundary point k = (0.5, 0, 0), is forbidden or nearly so: its Kane energy 2|p|²/m is under 0.01 eV. No transition at that point up to 3.0 eV higher has a mean Kane energy of 1 eV. But absorption is strong just above that gap, so the transition across the least direct gap doesn't describe the edge.", "Some polarisation reaches 1 per μm at 4.00 eV, and at 4.60 eV all of them do, a spread of 0.60 eV. By axis, it is first reached at 4.00 eV along a, 4.01 eV along b and 4.60 eV along c. In between, the strongest absorption falls back to 0.03 per μm, at 4.43 eV.", "Up to 11 eV, the mean ε₂, smoothed by 0.1 eV, has 5 peaks, of which the lowest in energy and the most prominent are 1.9 at 4.2 eV, 2.0 at 5.2 eV, 1.3 at 5.8 eV and 0.53 at 7.7 eV.", "The shift exceeds the gap that it corrects, so the strength of the absorption near the edge is uncertain. Where that absorption is strong, the index is uncertain too, even at long wavelengths. In a magnet one shift for all transitions is crude, and those within an ion's own shell, which colour many such crystals, are missing.", "The remaining notes are on the crystal's structure and ground state.", "Without a U, the gap in r²SCAN of a compound with moments on an open d shell can be several times too narrow."]}, "run_times": {"this_property": ["HSE06 single point with band energies (56 atoms, 8 k-points, bands at 5 k-points, spin-polarised): 4.2 min on 32 vCPUs (Intel Xeon).", "r²SCAN single point with independent-particle optics (56 atoms, 60 k-points, 30-point k-mesh for the optics, 400 bands, k·p interpolation between the k-points, spin-polarised): 3.6 min on 16 vCPUs (AMD EPYC).", "r²SCAN single point with independent-particle optics (56 atoms, 60 k-points, 1 k-point for the optics, 80 empty bands, spin-polarised): 7.5 min on 16 vCPUs (Intel Xeon).", "Together these used 5.2 vCPU-hours."]}}